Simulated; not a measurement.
{"material": "amorphous SiO₂/largely crystalline HfO₂ with an oxide layer of 50% C and 50% Sr", "family": "dipole layers between amorphous silica and largely crystalline hafnia", "design": {"dopant": "C", "codopant": "Sr", "share": 50}, "added_cations_1e14_per_cm2": {"C": 3.63, "Sr": 3.63}, "method": "Learned potentials made this structure. NEP89 quenched the two films, and PET-MAD relaxed them, and then, with every mass set to 25 u, melted the middle of the stack at 5000 K, held it at 3200 K for 4.5 ps, cooled it to 1400 K in 9 ps and then to 100 K, and relaxed it. r²SCAN at 500 eV (PAW, Γ point, dipole correction) then relaxed it for up to 12 steps, towards 0.12 eV/Å. Atoms tagged 0 stayed where the potentials put them, and those tagged 2 moved as one body. The undoped stacks' and crystalline oxides' values were calculated beforehand in the DFT code, with the same PAW files. A threshold shift is the vacuum step of a blank, which is the same stack with a layer of HfO₂, less this stack's. In trials with C alone, no chain of bonds joined the silica to the hafnia in 12 of 16 cells. The shift of such a cell is that of two separate faces with the oxide between them, and not of a bonded gate stack. About half of the carbon was free CO₂.", "check_against_measurements": "This method missed its check: for six elements, differences between mean shifts were 0.32 V off, where 0.25 was allowed and predicting no change gives 0.44. That supports a large change's direction, and not its size. The other quantities are unchecked. No measured shift was compared for C. Measured with Sr alone, in other stacks: the most negative of five caps of unknown dose (Kirsch et al., Applied Physics Letters, 2008), whose shifts were 0.25 to 0.6 V in size (Sivasubramani et al., VLSI Symposium 2007).", "limits": "There is no silicon channel, gate metal or fixed charge, and the layer was put at the interface by hand. The potentials have no explicit long-range electrostatics. PET-MAD's energies favour large dipoles more than r²SCAN's do, so it probably exaggerates differences between layers. The slab's free faces can set its gap. The melt's height is fixed by an assumed volume for each oxide, which the added thickness mostly repeats.", "note": "This is one small glass. Its step scatters from glass to glass by 0.6 to 1.2 V, depending on the layer, so only the mean of many is a prediction. A state's shares are as the DFT code divides it among the atoms, and another division would give other shares.", "zero_of_the_shifts": "The blank only adds HfO₂ to HfO₂, which should shift nothing, yet its vacuum step lies 0.26 ± 0.05 V from that of the stack with no layer, for an unknown cause. So the zero of these shifts is unsure by about that much, and those from the blank were mostly more negative than the measured ones.", "threshold_shift_of_all_cells_V": {"mean": -0.908, "standard_error": 0.102, "cells": 125, "mean_from_the_stack_with_no_layer": -0.639}, "r2SCAN": {"vacuum_step_hafnia_less_silica_eV": -1.954, "slab_gap_eV": 3.744, "highest_filled_state_shares": {"O": 0.93, "Si": 0.05, "Hf": 0.0, "Sr": 0.02, "C": 0.0}, "lowest_empty_state_shares": {"O": 0.39, "Si": 0.0, "Hf": 0.61, "Sr": 0.0, "C": 0.0}, "threshold_shift_V": 0.336, "largest_force_left_eV_per_angstrom": 0.843, "dopants": {"C": {"effective_coordination_number": 2.67, "oxygen_bond_angstrom": 1.25, "share_of_its_oxygens_on_Si": 0.09, "share_of_its_oxygens_on_Hf": 0.36}, "Sr": {"effective_coordination_number": 5.78, "oxygen_bond_angstrom": 2.522, "share_of_its_oxygens_on_Si": 0.29, "share_of_its_oxygens_on_Hf": 0.62}}, "Si_O_Si_bridges": 45, "oxygens_on_one_Si": 6, "O_O_bonds": 0}, "structure_from_the_learned_potentials": {"cell_angstrom": [10.5, 10.5, 30.0], "elements": "O O O O Si O Si O O O O O Si O O Si Si Si O Si Si O O O Si O Si O O Si O O O Si O O O O O Si Si O O Si O O O O O Si Si O O O O O O Si Si O Si O O O Si Si O O Si O O Si O O Hf Hf O O O O O O O O O Hf Hf O Hf O Hf Hf Hf Hf O O Hf O Hf O O O O O O O O Hf Hf O Hf Hf Hf O O O Hf O O O O O O Hf O Hf O O O O O O Hf Hf O O O Hf O O O O Hf Hf O O O Sr Sr O O O C C C Sr Sr O O O O O C O", "tags": "10110000110111101011100100001110110111110001000101110100000011100101001011211212112221121211122221221211121222221122222121121111121221211112221211111111111111111111", "positions_angstrom": [[4.498, 7.959, 10.683], [8.443, 6.073, 8.009], [6.595, 9.334, 15.75], [5.519, 10.115, 12.1], [9.724, 2.888, 8.491], [2.887, 0.908, 8.195], [4.263, 3.494, 7.163], [10.034, 6.24, 6.0], [9.269, 8.477, 12.138], [0.757, 8.922, 10.325], [4.219, 4.968, 6.496], [8.893, 6.395, 10.594], [3.459, 1.777, 9.484], [4.833, 5.407, 10.539], [0.767, 5.008, 12.166], [7.697, 0.242, 6.021], [2.156, 0.619, 12.037], [8.454, 5.959, 6.376], [7.064, 1.782, 11.336], [1.755, 6.29, 12.15], [3.423, 7.176, 14.43], [3.634, 6.554, 8.358], [2.22, 6.694, 6.194], [0.64, 10.45, 12.312], [1.938, 1.7, 7.109], [7.77, 4.581, 5.786], [6.352, 8.117, 6.28], [4.83, 7.526, 6.136], [7.643, 4.157, 10.003], [6.071, 0.559, 10.886], [9.05, 3.422, 12.125], [3.028, 2.708, 6.407], [8.911, 8.806, 9.133], [8.709, 5.302, 9.431], [8.655, 2.882, 7.303], [9.158, 2.035, 9.775], [4.18, 8.23, 13.451], [4.508, 6.419, 15.423], [2.344, 1.584, 10.682], [8.204, 2.839, 10.844], [7.491, 9.409, 8.664], [9.236, 10.458, 5.577], [0.541, 7.594, 8.094], [0.299, 8.932, 11.885], [6.641, 9.567, 5.548], [3.904, 3.24, 8.755], [10.012, 4.357, 9.126], [6.804, 9.971, 9.972], [6.643, 8.289, 7.863], [3.846, 6.618, 9.994], [9.925, 4.521, 12.971], [3.001, 9.769, 11.684], [7.672, 0.173, 7.655], [6.953, 7.217, 12.455], [0.144, 10.117, 7.862], [0.609, 8.67, 5.693], [5.844, 3.1, 6.992], [0.024, 8.908, 8.942], [0.727, 7.261, 6.494], [7.322, 1.73, 5.468], [8.45, 7.053, 12.044], [2.803, 6.039, 13.409], [2.392, 6.432, 10.689], [1.306, 0.767, 5.937], [0.179, 10.134, 6.232], [4.356, 8.969, 11.974], [0.671, 2.4, 7.91], [9.021, 5.88, 13.156], [3.73, 6.478, 6.76], [7.495, 7.1, 5.734], [4.853, 1.195, 10.05], [7.357, 3.101, 6.375], [7.431, 6.221, 19.444], [7.249, 1.982, 20.512], [7.487, 7.218, 24.104], [3.946, 4.046, 19.926], [2.415, 2.8, 19.815], [8.635, 1.968, 24.531], [3.441, 3.988, 11.587], [8.961, 3.719, 22.718], [10.36, 2.046, 20.876], [0.253, 9.417, 16.116], [3.384, 5.464, 24.529], [0.987, 3.715, 22.526], [0.948, 8.967, 24.484], [0.213, 0.186, 20.199], [6.95, 10.37, 20.504], [8.636, 8.966, 24.532], [0.808, 3.799, 20.239], [6.235, 3.72, 22.519], [0.37, 3.943, 16.4], [1.592, 0.346, 16.623], [1.63, 7.253, 20.459], [7.487, 3.718, 24.105], [3.39, 8.971, 24.528], [6.194, 8.969, 24.473], [4.826, 8.97, 22.998], [7.368, 3.724, 15.738], [10.078, 8.968, 23.009], [3.389, 1.968, 24.527], [4.184, 4.777, 18.158], [3.706, 3.718, 22.71], [4.615, 7.563, 18.666], [7.556, 8.458, 20.645], [1.732, 7.09, 18.298], [3.711, 7.219, 22.718], [0.0, 3.972, 18.463], [4.826, 1.97, 22.998], [7.49, 0.217, 24.105], [0.945, 1.97, 24.486], [10.078, 1.969, 23.01], [2.24, 3.717, 24.108], [4.078, 9.452, 19.017], [9.917, 5.838, 16.393], [8.959, 7.221, 22.713], [6.19, 5.469, 24.476], [2.24, 7.218, 24.109], [6.237, 7.217, 22.517], [0.989, 7.221, 22.524], [2.346, 5.352, 20.42], [3.71, 0.221, 22.711], [4.926, 5.555, 20.929], [5.394, 4.46, 12.502], [2.244, 0.218, 24.11], [0.67, 0.48, 18.35], [5.898, 7.156, 20.321], [5.097, 9.023, 20.892], [8.812, 0.034, 19.683], [3.26, 10.165, 17.386], [0.942, 5.472, 24.477], [2.343, 7.62, 15.59], [8.632, 5.471, 24.528], [4.823, 5.468, 23.0], [3.375, 6.228, 17.168], [6.194, 1.971, 24.472], [2.425, 9.07, 20.167], [10.275, 5.855, 20.666], [9.032, 7.351, 19.916], [2.555, 1.322, 13.384], [8.962, 0.218, 22.719], [0.988, 0.217, 22.529], [6.237, 0.217, 22.519], [0.448, 7.459, 16.742], [10.074, 5.471, 23.004], [1.124, 7.714, 12.604], [9.075, 2.61, 16.643], [5.899, 10.406, 18.87], [8.035, 4.358, 18.1], [2.667, 3.491, 13.926], [5.007, 2.167, 20.766], [2.076, 5.0, 16.351], [4.911, 0.232, 14.989], [4.537, 4.575, 11.58], [6.165, 2.569, 20.268], [5.764, 10.057, 15.352], [6.629, 5.613, 14.128], [8.672, 10.378, 17.204], [10.478, 3.919, 14.357], [9.549, 7.98, 18.156], [10.412, 8.678, 20.827], [7.467, 1.47, 15.648], [1.464, 2.229, 16.124], [7.935, 2.586, 15.936], [6.076, 3.523, 19.442]]}, "structure_after_r2SCAN": {"cell_angstrom": [10.5, 10.5, 30.0], "elements": "O O O O Si O Si O O O O O Si O O Si Si Si O Si Si O O O Si O Si O O Si O O O Si O O O O O Si Si O O Si O O O O O Si Si O O O O O O Si Si O Si O O O Si Si O O Si O O Si O O Hf Hf O O O O O O O O O Hf Hf O Hf O Hf Hf Hf Hf O O Hf O Hf O O O O O O O O Hf Hf O Hf Hf Hf O O O Hf O O O O O O Hf O Hf O O O O O O Hf Hf O O O Hf O O O O Hf Hf O O O Sr Sr O O O C C C Sr Sr O O O O O C O", "tags": "10110000110111101011100100001110110111110001000101110100000011100101001011211212112221121211122221221211121222221122222121121111121221211112221211111111111111111111", "positions_angstrom": [[4.616, 8.169, 10.426], [8.443, 6.073, 8.009], [6.492, 10.163, 15.208], [5.55, 10.26, 12.058], [9.724, 2.888, 8.491], [2.887, 0.908, 8.195], [4.263, 3.494, 7.163], [10.034, 6.24, 6.0], [9.262, 8.6, 12.081], [0.782, 9.002, 10.309], [4.219, 4.968, 6.496], [9.038, 6.477, 10.5], [3.479, 1.788, 9.476], [4.852, 5.583, 10.565], [0.708, 5.255, 11.828], [7.697, 0.242, 6.021], [2.194, 0.607, 12.072], [8.454, 5.959, 6.376], [7.066, 1.897, 11.319], [1.752, 6.455, 12.03], [3.581, 7.263, 14.146], [3.634, 6.554, 8.358], [2.22, 6.694, 6.194], [0.651, 10.549, 12.258], [1.938, 1.7, 7.109], [7.77, 4.581, 5.786], [6.352, 8.117, 6.28], [4.83, 7.526, 6.136], [7.647, 4.246, 10.01], [6.132, 0.661, 10.832], [9.092, 3.535, 12.066], [3.028, 2.708, 6.407], [8.912, 8.809, 9.137], [8.747, 5.339, 9.41], [8.655, 2.882, 7.303], [9.15, 2.064, 9.781], [4.389, 8.206, 13.146], [4.68, 6.546, 15.113], [2.46, 1.645, 10.796], [8.223, 2.924, 10.825], [7.491, 9.409, 8.664], [9.236, 10.458, 5.577], [0.541, 7.594, 8.094], [0.292, 9.03, 11.854], [6.641, 9.567, 5.548], [3.904, 3.24, 8.755], [10.012, 4.357, 9.126], [6.86, 10.038, 9.972], [6.643, 8.289, 7.863], [3.906, 6.785, 9.929], [9.992, 4.706, 12.773], [3.046, 9.798, 11.66], [7.672, 0.173, 7.655], [6.956, 7.294, 12.113], [0.144, 10.117, 7.862], [0.609, 8.67, 5.693], [5.844, 3.1, 6.992], [0.024, 8.908, 8.942], [0.727, 7.261, 6.494], [7.322, 1.73, 5.468], [8.491, 7.163, 11.885], [2.817, 6.108, 13.248], [2.466, 6.747, 10.641], [1.306, 0.767, 5.937], [0.179, 10.134, 6.232], [4.471, 9.07, 11.783], [0.671, 2.4, 7.91], [9.023, 6.015, 13.028], [3.73, 6.478, 6.76], [7.495, 7.1, 5.734], [4.895, 1.214, 9.971], [7.357, 3.101, 6.375], [7.821, 6.772, 18.895], [7.73, 2.542, 19.939], [7.931, 7.803, 23.477], [4.381, 4.556, 19.394], [2.825, 3.347, 19.263], [9.079, 2.554, 23.905], [3.278, 4.156, 11.298], [9.405, 4.305, 22.092], [10.81, 2.58, 20.261], [0.552, 9.765, 15.417], [3.829, 6.05, 23.903], [1.431, 4.301, 21.9], [1.392, 9.553, 23.858], [0.597, 0.744, 19.442], [7.333, 10.942, 19.849], [9.08, 9.552, 23.906], [1.212, 4.35, 19.684], [6.68, 4.306, 21.893], [0.678, 4.28, 16.06], [1.992, 0.69, 15.712], [2.065, 7.856, 19.863], [7.931, 4.304, 23.479], [3.835, 9.557, 23.902], [6.639, 9.555, 23.847], [5.271, 9.556, 22.372], [7.634, 4.043, 15.192], [10.523, 9.554, 22.383], [3.834, 2.554, 23.901], [4.671, 5.2, 17.619], [4.15, 4.304, 22.084], [4.93, 8.078, 18.099], [7.968, 9.042, 20.015], [1.909, 7.641, 17.817], [4.155, 7.804, 22.092], [0.187, 4.383, 18.033], [5.27, 2.556, 22.372], [7.934, 0.802, 23.479], [1.39, 2.555, 23.86], [10.522, 2.555, 22.384], [2.684, 4.302, 23.482], [4.466, 10.013, 18.328], [10.19, 6.185, 15.947], [9.403, 7.807, 22.087], [6.634, 6.055, 23.849], [2.684, 7.804, 23.483], [6.681, 7.802, 21.891], [1.433, 7.807, 21.898], [2.8, 5.94, 19.704], [4.154, 0.806, 22.085], [5.333, 6.142, 20.324], [5.181, 4.338, 12.402], [2.689, 0.803, 23.484], [1.018, 0.814, 17.584], [6.299, 7.738, 19.716], [5.512, 9.614, 20.252], [9.183, 0.602, 19.013], [3.605, 10.554, 16.658], [1.386, 6.058, 23.851], [2.609, 7.923, 15.252], [9.077, 6.056, 23.902], [5.268, 6.053, 22.374], [3.613, 6.632, 16.882], [6.638, 2.557, 23.846], [2.861, 9.659, 19.526], [10.703, 6.4, 20.117], [9.433, 7.887, 19.344], [2.51, 1.138, 13.574], [9.407, 0.804, 22.093], [1.433, 0.803, 21.903], [6.682, 0.803, 21.892], [0.666, 7.867, 16.202], [10.518, 6.057, 22.378], [1.116, 7.839, 12.61], [9.317, 3.008, 16.208], [6.272, 10.98, 18.21], [8.321, 4.966, 17.437], [2.999, 3.546, 13.712], [5.484, 2.68, 20.167], [2.333, 5.353, 16.147], [5.16, 1.463, 14.541], [4.413, 4.644, 11.428], [6.653, 3.137, 19.708], [5.84, 11.073, 14.865], [6.567, 5.706, 13.76], [9.086, 10.837, 16.557], [10.755, 4.134, 14.055], [9.757, 8.486, 17.53], [10.835, 9.25, 20.168], [8.008, 1.858, 14.866], [1.84, 2.642, 15.731], [8.296, 2.954, 15.354], [6.548, 4.131, 18.949]]}, "run_times": ["melt and quench of 2 cells with the learned potential PET-MAD, 64 runs (164 atoms): 3,120 to 6,365 s each on 4 vCPUs (AMD EPYC, Intel Xeon).", "r²SCAN relaxation, 126 runs (164 atoms): 110 to 1,113 s each on 16 vCPUs (AMD EPYC, Intel Xeon).", "HSE06 single point, 4 runs (164 atoms): 417 to 576 s each on 16 vCPUs (AMD EPYC)."]}